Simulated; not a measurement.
{"formula": "GeSi3O8", "space_group": "P3_221", "property": "point defect", "of": {"defect": "interstitial H"}, "method": {"name": "r²SCAN supercell at one k-point, searched from several starting structures in PBEsol, corrected for its size, and set against HSE06's band edges", "program": "VASP 6.6.1, with our DFT code for the band edges and the permittivity, and pydefect 0.10.1 for the correction", "known_error": "This sort of defect wasn't checked systematically, but donors' levels deeper than 0.1 eV were 0.4 eV from measured ones on average, and anion vacancies' 0.6 eV; formation energies were 0.5 eV off for Schottky and Frenkel pairs, nearly all in halides, and a like calculation of neutral oxygen vacancies was 0.8 eV off."}, "notes": ["The remaining notes are on the crystal's structure and ground state.", "The gap in r²SCAN is typically 20 to 30% too narrow, by our tests."], "caution": "Some of these results are doubtful; see the notes after them.", "structure": {"cell": {"a": 9.877, "c": 5.465}, "sites": [["Ge", "3a", 0.2359, 0, "2/3"], ["Si", "3a", 0.7296, 0, "2/3"], ["Si", "6c", 0.232, 0.5026, 0.6811], ["O", "6c", 0.0582, 0.8527, 0.5585], ["O", "6c", 0.0658, 0.3701, 0.5717], ["O", "6c", 0.1408, 0.7072, 0.2306], ["O", "6c", 0.2095, 0.6407, 0.7957]], "relaxed_in": "r²SCAN", "starting_structure": "an ordered model of a disordered alloy, made by putting other elements into a structure from the Materials Project or the Crystallography Open Database and relaxing it with the learned potential PET-OMat"}, "values": {"host_band_gap_eV": 6.97, "stable_charges": [1, 0, -1], "transition_levels": [{"charges": "+1/0", "above_valence_band_eV": 4.01, "below_conduction_band_eV": 2.96, "kind": "electron localised at the defect"}, {"charges": "0/-1", "above_valence_band_eV": null, "below_conduction_band_eV": null}], "formation_energy_with_fermi_level_at_valence_band_top_eV": {"+1": -2.27, "0": 1.74, "-1": 7.08}, "formation_energy_with_fermi_level_in_mid_gap_eV": 1.21, "growth_for_these_energies": {"favours_the_defect": "most", "chemical_potentials_from_elements_at_0_K_eV": {"H": -0.71}, "in_equilibrium_with": ["H₂ gas at 1000 K and 1 bar"]}, "unpaired_electrons": {"+1": 0, "0": 1, "-1": 0}, "capture_of_a_carrier": {"charge_before": 0, "captures": "hole", "zero_phonon_line_eV": 4.01, "relaxation_energy_eV": 2.25, "mean_phonon_energy_meV": 71, "huang_rhys_factor": 31.8, "classical_barrier_to_nonradiative_capture_eV": 0.35, "emission_peak_if_radiative_eV": 1.77, "emission_width_at_300_K_eV": 1.0}}, "ground_state": {"method": "r²SCAN", "program": "our DFT code", "energy_above_hull_meV_per_atom": 22, "magnetic_order": "none"}, "notes_on_the_results": {"notes": ["Charges from +1 to −1 were calculated, in a supercell of 72 atoms whose images lie 9.9 Å apart. There, at one mean-value k-point, away from Γ, VASP relaxed a range of defect structures with PBEsol, and then, with r²SCAN, the best at each charge that the defect held. A relaxation stops, often at its first step in the second functional, once it is predicted to gain under 4 meV more in the first or 8 meV in the second, and that gain is counted. One that runs out of steps may have up to 50 meV left. The size correction (after Kumagai and Oba) uses a static permittivity of 4.7 to 5.0 by axis.", "Aligned by the mean electrostatic potential, HSE06's valence-band top lies 0.87 eV below r²SCAN's, and its conduction-band bottom 0.35 eV above r²SCAN's, whose gap is 5.75 eV with the supercell's settings. Unless it is said below, a deep level stays put while those edges move, so its depth changes by that edge's shift.", "At the level (+1/0) the electron is localised on and around one Ge (one with 4 O neighbours). Its energy is taken from the orbital that it fills, in the distorted cell with that orbital empty, since r²SCAN would spread it out, and moves with the conduction-band bottom from r²SCAN to HSE06. The level (0/−1) isn't settled, since if the localised electron comes out too deep, it comes out too near the conduction band. The crossing (+1/−1) doesn't depend on that, and lies 4.68 eV above the valence-band top.", "At a charge of +1, it has 1 O at 1.03 Å. At a charge of −1, it has 1 Ge at 1.55 Å. At a charge of 0 the defect has the localised electron. 45% of its orbital is on one Ge, with 40% in all on three O nearby. The Ge's 4 bonds to O, of 1.72 to 1.87 Å, lengthen by between 0.06 and 0.34 Å. At one O, the angle between its two bonds closes from 148° to 122°.", "At a charge of 0 the defect can capture a hole from the valence-band top, which frees 4.01 eV. The atoms then move, and give 2.25 eV to phonons, so the emission peaks at 1.77 eV. Of that relaxation, 0.36 eV is the correction for the cell's size, mostly for the ions' polarisation beyond it. The motion and its forces are only those within the cell. By the forces that set off that motion, the phonons' mean energy is 71 meV, and so the Huang–Rhys factor is 32. That makes the band 0.94 eV wide at half its height in the cold, and 1.00 eV at 300 K. The two states' parabolas cross 0.35 eV up, which is the classical barrier to capture without light. Any error in HSE06's gap passes into these energies. Stiff modes rule the phonons' mean energy, so the Huang–Rhys factor is a lower bound. The hole is taken from its band's edge, though by this method it first traps itself in this crystal, by 0.75 eV, which would lower the zero-phonon line by as much. In our tests in GaN, this method's emission peaks were 0.15 to 0.9 eV too low.", "The best structure at a charge of +1 came from the search for a trapped electron, one of whose distortions stays when the electron is taken out. That search was then made again. Each of those new best structures, as PBEsol had it, was also relaxed at the charges beside its own, which gave no clearly lower state in which the defect holds its charge. Such a structure was kept in place of the first search's only if r²SCAN put it over 0.05 eV lower, both with and without the size correction and the band edges' moves. As a check, the structure that traps the electron was relaxed in r²SCAN without it, at a charge of +1. It ended level with the state that is counted.", "By this method an electron also traps itself in the perfect crystal, by 0.86 eV, so no more than the rest of its depth binds it to the defect.", "These numbers aren't settled, and are only for information. Counted from the valence-band top, the runs put the level (0/−1) at 5.35 eV.", "H₂ is taken as no richer than at 1000 K and 1 bar, and all else is at 0 K. Steam and hydrogen's other gaseous compounds are counted only as solids at 0 K, so in a crystal that hydrogen reduces easily the true formation energy is higher. With the Fermi level less than 2.27 eV above the valence-band top its energy is below zero, so it would form until it had pushed the Fermi level back.", "The charge 0 may not be stable, since its electron moves with a band edge that may lie far beyond HSE06's. Only its likeliest places were calculated, so a lower one may have been missed. Only the nearest neighbours are listed, so longer bonds may be left out. HSE06 often makes so wide a gap too narrow, by a few tenths of an eV or, in the widest, by over 2 eV, so levels may lie further from one edge or both than is given, and one just inside the true gap may be missed. The edges' error also passes into the formation energies of charged states, and of those with a shallow or localised carrier."]}, "run_times": {"this_property": ["Our DFT code, r²SCAN single point (36 atoms, 36 k-points): 25 s on 4 vCPUs (AMD EPYC).", "Our DFT code, HSE06 single point with band energies (36 atoms, 16 k-points, bands at 1 k-point): 73 s on 16 vCPUs (AMD EPYC).", "Our DFT code, r²SCAN single point with band energies (36 atoms, 45 k-points, bands at 4 k-points): 38 s on 4 vCPUs (AMD EPYC).", "Our DFT code, r²SCAN DFPT Γ-point phonons, permittivity and Born charges with their ground state (36 atoms, 36 k-points, 36-point k-mesh for the density and further k-points of its own for the field's response): 1.9 min on 16 vCPUs (AMD EPYC).", "pydefect, finite-size charge corrections, 27 runs: 2 to 5 s each on 4 vCPUs (AMD EPYC), summing to 84 s.", "Its runs, timed or not, include those on the perfect crystal, and any on an element, but not those behind its hull of competing phases."]}}